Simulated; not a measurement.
{"formula": "C9H10Cl2N2", "space_group": "P-1", "property": "band gap", "method": {"name": "HSE06, without phonons or spin–orbit coupling, but for the values that name the coupling", "program": "dft", "known_error": ""}, "notes": ["Coordinates of k are in the reciprocal axes of the conventional cell."], "structure": {"cell": {"a": 7.951, "b": 8.223, "c": 8.37, "alpha": 74.52, "beta": 78.67, "gamma": 61.43}, "sites": [["C", "2i", 0.0257, 0.2221, 0.3371], ["C", "2i", 0.0769, 0.902, 0.2376], ["C", "2i", 0.0601, 0.2576, 0.8588], ["C", "2i", 0.096, 0.7428, 0.1878], ["C", "2i", 0.1066, 0.9388, 0.7618], ["C", "2i", 0.1296, 0.7793, 0.7101], ["C", "2i", 0.2081, 0.0653, 0.3351], ["C", "2i", 0.2334, 0.908, 0.2865], ["C", "2i", 0.2363, 0.0975, 0.8586], ["H", "2i", -0.0076, 0.6557, 0.6215], ["H", "2i", 0.049, 0.3775, 0.8983], ["H", "2i", 0.235, 0.6201, 0.1858], ["H", "2i", 0.3265, 0.0712, 0.3745], ["H", "2i", 0.3145, 0.5271, 0.6371], ["H", "2i", 0.3733, 0.7865, 0.2858], ["H", "2i", 0.3632, 0.0865, 0.899], ["H", "2i", 0.3532, 0.5335, 0.8249], ["H", "2i", 0.388, 0.8278, 0.8334], ["H", "2i", 0.4289, 0.6505, 0.6439], ["N", "2i", 0.2552, 0.9466, 0.8125], ["N", "2i", 0.3161, 0.6176, 0.705], ["Cl", "2i", 0.3375, 0.3432, 0.5027], ["Cl", "2i", 0.3774, 0.3402, 0.0351]], "relaxed_in": "r²SCAN+rVV10", "starting_structure": "a measured one from the Crystallography Open Database"}, "values": {"band_gap_eV": 3.23, "gap_type": "direct", "valence_top_at": "zone-boundary point k = (0, 0, 0.5)", "conduction_bottom_at": "zone-boundary point k = (0, 0, 0.5)", "least_direct_gap_eV": 3.23, "band_gap_with_spin_orbit_eV": 3.23}, "ground_state": {"method": "r²SCAN+rVV10", "program": "dft", "energy_above_hull_meV_per_atom": 193, "band_gap_eV": 2.49, "magnetic_order": "none"}, "notes_on_the_results": {"notes": ["Spin–orbit coupling doesn't change the gap in r²SCAN on this structure, and so is taken not to change HSE06's.", "The remaining notes are on the crystal's structure and ground state.", "Its volume ends 6% smaller than in the measured structure from which it began. The calculation leaves out thermal and zero-point expansion."]}, "run_times": {"this_property": ["HSE06 single point with band energies (46 atoms, 3×3×3 k-mesh, bands at 8 k-points): 27 s on 32 vCPUs (AMD EPYC).", "r²SCAN single point, 2 runs (46 atoms): 7 s (3×3×3 k-mesh) and 19 s (100 k-points) on 16 vCPUs.", "r²SCAN single point with band energies, 2 runs (46 atoms, 3×3×3 k-mesh): 9 s (bands at 22 k-points) and 22 s (bands at 106 k-points) on 16 vCPUs (AMD EPYC).", "r²SCAN+SOC single point with band energies (46 atoms, 3×3×3 k-mesh, with a search for the band edges over many further k-points): 61 s on 16 vCPUs (AMD EPYC).", "Together these used 46 vCPU-minutes.", "Of these, the runs added for a study of the band edges with spin–orbit coupling (methods run: r²SCAN, r²SCAN+SOC) used 31 vCPU-minutes.", "A calculation may also rest on runs that weren't added for it."]}}